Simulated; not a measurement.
{"formula": "LaSnF7", "space_group": "P2_1", "property": "spin–orbit splittings at the band edges", "method": {"name": "r²SCAN with spin–orbit coupling", "program": "dft", "known_error": "In our tests on 11 semiconductors with no atom heavier than tellurium, r²SCAN's split-off energies were typically 5% under the measured ones (in Carrier and Wei, arXiv:cond-mat/0403409), while its gaps are usually too narrow, and its spin splittings have had only one test against measurement (Sakano et al., arXiv:1205.3005)."}, "notes": ["The bands, and so the gap, were made self-consistent with spin–orbit coupling, with no atom moved.", "Coordinates of k are in the reciprocal axes of the conventional cell.", "The remaining notes are on the crystal's structure and ground state.", "The gap of a halide in r²SCAN is typically 25 to 35% too narrow, by our tests."], "caution": "The crystal's structure or ground state is in some doubt; see the notes after the results.", "values": {"r²SCAN_gap_without_the_coupling_eV": 6.38, "r²SCAN_gap_with_the_coupling_eV": 6.38, "valence_top_at": "near k = (0.42, 0, 0.17)", "conduction_bottom_at": "Γ", "valence_spin_splitting_meV": 1, "valence_spin_splitting_coefficient_α_eV_Å": "under 0.05", "conduction_spin_splitting_meV": 0, "conduction_spin_splitting_coefficient_α_eV_Å": "under 0.05"}, "structure": {"cell": {"a": 6.29, "b": 5.808, "c": 8.459, "beta": 102.05}, "sites": [["La", "2a", 0.1621, 0, 0.1884], ["Sn", "2a", 0.3073, 0.0106, 0.7228], ["F", "2a", 0.0609, 0.7977, 0.7123], ["F", "2a", 0.0643, 0.6709, 0.0305], ["F", "2a", 0.1113, 0.2795, 0.7077], ["F", "2a", 0.2613, 0.001, 0.4861], ["F", "2a", 0.3588, 0.021, 0.9607], ["F", "2a", 0.4524, 0.729, 0.2739], ["F", "2a", 0.4781, 0.258, 0.2609]], "relaxed_in": "r²SCAN", "starting_structure": "a guess, made by putting other elements into another crystal's structure, and relaxing or resizing it with learned potentials"}, "ground_state": {"method": "r²SCAN", "program": "dft", "energy_above_hull_meV_per_atom": 6, "magnetic_order": "none"}, "notes_on_the_results": {"notes": ["Without the coupling, neither edge is a threefold level that lies clear of the other bands, so no split-off energy is given.", "Spins at the valence edge: the band's two branches lie within 1 meV of each other. Near the zone-boundary point k = (0.5, 0, 0) they have no splitting that is linear in k, or one with a coefficient under 0.05 eV Å. The fit gives about 0.021, which is too small to be resolved here.", "Spins at the conduction edge: the band's two branches lie within 1 meV of each other. Near Γ they have no splitting that is linear in k, or one with a coefficient under 0.05 eV Å. The fit gives about 0.016, which is too small to be resolved here.", "The remaining notes are on the crystal's structure and ground state.", "The crystal lies 6 meV per atom above another structure of this formula, one from the Materials Project in space group P2_1/c."]}, "run_times": {"this_property": ["r²SCAN+SOC single point with band energies (18 atoms, 36 k-points, with a search for the band edges over many further k-points): 80 s on 16 vCPUs (AMD EPYC)."]}}